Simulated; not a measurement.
{"property": "binding energies and charge levels of a defect pair", "host": "silicon", "formula": "Si", "space_group": "Fd-3m", "defect": "S on a site of Si next to an interstitial Ni", "symbol": "S_Si–Ni_i", "method": "The defects' values and the gaps are calculated by DFT, and not measured. The main ones are the hybrid HSE06's, with r²SCAN's beside them where those were obtained. The program is the DFT code, a plane-wave PAW code, at 420 eV, with one mean-value k-point in each supercell. In every functional the cell is held at r²SCAN's lattice, and the host's sites and the distances between them are r²SCAN's. At each charge r²SCAN relaxed many starts in the small cell (sites, bonds made or broken, spins and random moves), and the best of those in the main cell. HSE06 then relaxed the best few at the charges that might be stable, with further starts where a carrier might settle on one atom. In the main cell the lowest states' energies add r²SCAN's change from that k-point to a 2×2×2 mesh. Charged cells have Kumagai and Oba's correction (Phys. Rev. B 89, 195205), by our own code, with the static permittivity. Band edges are the perfect crystal's in the same functional, a hybrid's from a coarse mesh plus r²SCAN's change to a fine one, and they aren't shifted to the measured gap. As a check of the size, r²SCAN's lowest structures were relaxed again in the large cell. There is no spin–orbit coupling, dispersion term or vibrational energy. Each run's spin is collinear and fixed. Open shells with no net spin were tried only on dangling bonds in a covalent crystal, or where some moments had turned over by themselves. Holes on separate anions were mostly tried only with parallel spins, so their net spin is undecided.", "known_error": "Against 60 measured levels of pairs, most of them in Si and none a deep one in an oxide, this method's HSE06 missed by 0.09 eV on average and by at most 0.42, so close levels or spins may be in the wrong order, and 14 of the 60 came out metastable or at or beyond a band's edge. Against 18 measured binding energies HSE06 missed by 0.21 eV on average and by at most 0.74, nearly always binding too strongly. Other functionals' values weren't checked against measurements. Levels in wide-gap oxides and nitrides are probably less sure, since they move with the share of exact exchange. The large cell moved about 95% of r²SCAN's levels and bindings by 0.09 eV or less, though it tends to move a layered host's further. Searching 61 defects again, with three times the random moves, found a lower state in HSE06 for 5 of them, by 0.2 to 0.5 eV, and at 7 of 183 stable charges.", "definitions": "The two parts are nearest neighbours of their kinds of site, and an interstitial lies beside its partner or on an atom beside it. A binding energy is the separate parts' energy less the pair's, so it's positive where they attract. At a fixed charge the parts share it in the cheapest way that their counted states allow, which may leave a hole (h⁺) or an electron (e⁻) to the crystal. At a given Fermi level each has its own stable charge, and electrons come and go at that level. A neutral defect is the lowest of its neutral state and its charged ones with their carriers given to the crystal, at the band's edge or self-trapped. Each charge has the lowest sites, shape and spin that were found for it, so a level may join states on unlike sites. Levels are thermodynamic. Stable charges, structures and unlabelled values are HSE06's. A level at or just beyond an edge is of a localised state, and may lie inside the real gap, above all where HSE06's is too narrow. Another functional's values are for the same charges, from its own valence band, and may lie outside its own gap. They're left out where no such state was obtained in it, or its lowest isn't counted. A state isn't counted if a carrier has over 30% of its weight spread on the far half of the atoms, so shallow, hydrogen-like levels are missing, and such a donor or acceptor shows as charged across the gap. Nor is one in which the host breaks down at an extreme charge, by joining its anions with more holes than the parts bring or by further atoms leaving their sites, though most that have a milder charge's shape do count, as do most pairs with v_O at +2. Such states weren't searched in full. A state's energy is its cell's less the perfect cell's, with its electrons exchanged at the valence band's top and no reservoir for its atoms. Its nearest atoms are in Å from its middle. An atom's moment is the spin in its share of the cell, which can be a neighbour's dangling bond's. A small v is a vacancy.", "notes_with_values_in_HSE06_unless_they_name_another_method": ["Some of these results are doubtful; see the notes after them."], "band_gap_eV": {"HSE06": 1.14, "r2SCAN": 0.77}, "binding_energies": {"at_fixed_charge": [{"reaction": "S_Si(+2) + Ni_i(0) → S_Si–Ni_i(+2)", "binding_eV": {"HSE06": 0.14, "r2SCAN": 0.12, "r2SCAN_in_the_large_cell": 0.12}}, {"reaction": "S_Si(+1) + Ni_i(0) → S_Si–Ni_i(+1)", "binding_eV": {"HSE06": 0.19, "r2SCAN": 0.17, "r2SCAN_in_the_large_cell": 0.18}}, {"reaction": "S_Si(0) + Ni_i(0) → S_Si–Ni_i(0)", "binding_eV": {"HSE06": 0.56, "r2SCAN": 0.44, "r2SCAN_in_the_large_cell": 0.45}}, {"reaction": "S_Si(0) + Ni_i(0) + e⁻ → S_Si–Ni_i(-1)", "binding_eV": {"HSE06": 0.72}}], "by_fermi_level_in_HSE06": [{"fermi_level": "the valence band's top", "reaction": "S_Si(+2) + Ni_i(0) → S_Si–Ni_i(+2)", "binding_eV": {"HSE06": 0.14}}, {"fermi_level": "mid-gap", "reaction": "S_Si(+1) + Ni_i(0) + e⁻ → S_Si–Ni_i(0)", "binding_eV": {"HSE06": 0.23}}, {"fermi_level": "the conduction band's bottom", "reaction": "S_Si(0) + Ni_i(0) + e⁻ → S_Si–Ni_i(-1)", "binding_eV": {"HSE06": 0.72}}], "between_neutral_defects_in_HSE06": {"binding_eV": {"HSE06": 0.56}, "with_their_carriers_in_the_crystal": []}}, "stable_charges_in_HSE06": [2, 1, 0, -1], "charge_transition_levels": [{"transition": "(+2/+1)", "above_valence_band_eV": {"HSE06": 0.49, "r2SCAN": 0.17, "r2SCAN_in_the_large_cell": 0.17}, "below_conduction_band_in_HSE06_eV": 0.65}, {"transition": "(+1/0)", "above_valence_band_eV": {"HSE06": 0.53, "r2SCAN": 0.32, "r2SCAN_in_the_large_cell": 0.3}, "below_conduction_band_in_HSE06_eV": 0.61}, {"transition": "(0/-1)", "above_valence_band_eV": {"HSE06": 0.99, "r2SCAN": 0.66, "r2SCAN_in_the_large_cell": 0.65}, "below_conduction_band_in_HSE06_eV": 0.16}], "levels_at_or_just_beyond_an_edge_in_HSE06": [{"transition": "(-1/-2)", "above_valence_band_eV": {"HSE06": 1.21, "r2SCAN": 0.96, "r2SCAN_in_the_large_cell": 0.97}, "below_conduction_band_in_HSE06_eV": -0.07}], "parts_alone": {"S_Si": {"stable_charges_in_HSE06": [2, 1, 0], "charge_transition_levels": [{"transition": "(+2/+1)", "above_valence_band_eV": {"HSE06": 0.54, "r2SCAN": 0.22, "r2SCAN_in_the_large_cell": 0.22}, "below_conduction_band_in_HSE06_eV": 0.61}, {"transition": "(+1/0)", "above_valence_band_eV": {"HSE06": 0.91, "r2SCAN": 0.58, "r2SCAN_in_the_large_cell": 0.57}, "below_conduction_band_in_HSE06_eV": 0.24}]}, "Ni_i": {"stable_charges_in_HSE06": [0], "charge_transition_levels": [], "levels_at_or_just_beyond_an_edge_in_HSE06": [{"transition": "(+1/0)", "above_valence_band_eV": {"HSE06": -0.02}, "below_conduction_band_in_HSE06_eV": 1.16}]}}, "states": [{"method": "HSE06, with r²SCAN's change to the finer mesh in its energy", "charge": 2, "stable_for_fermi_levels_eV": [0.0, 0.49], "net_spin_μB": 0, "structure": "One S lies on a 4-fold site of Si, with 1 Ni at 2.14 Å and 4 Si at 2.31 to 2.85 Å. One Ni lies between the sites, with 1 S at 2.14 Å and 5 Si at 2.25 to 2.58 Å. Those two atoms are 2.14 Å apart.", "energy_eV": {"HSE06": -6103.253}, "of_which_Kumagai_Oba_correction_eV": 0.516, "nearest_atoms": ["S -0.33 -0.19 1.00", "Ni 0.33 0.19 -1.00", "Si 1.25 -1.84 -0.71", "Si -1.74 1.15 -0.63", "Si 1.12 1.10 2.25", "Si -1.66 -1.70 2.22", "Si 2.54 -0.29 -1.95", "Si -0.22 2.45 -1.93", "Si 1.10 1.04 -3.31"]}, {"method": "HSE06, with r²SCAN's change to the finer mesh in its energy", "charge": 1, "stable_for_fermi_levels_eV": [0.49, 0.53], "net_spin_μB": 1, "structure": "One S lies 0.37 Å from a 4-fold site of Si, with 1 Ni at 2.23 Å and 3 Si at 2.28 to 2.48 Å. One Ni lies between the sites, with 1 S at 2.23 Å and 5 Si at 2.27 to 2.56 Å. Those two atoms are 2.23 Å apart. Its largest moments, in μB, are 0.25 on Ni and 0.23 on Si.", "energy_eV": {"HSE06": -6102.761}, "of_which_Kumagai_Oba_correction_eV": 0.159, "nearest_atoms": ["S -0.33 -0.13 1.05", "Ni 0.33 0.13 -1.05", "Si -1.68 1.10 -0.62", "Si 1.16 1.09 2.27", "Si 1.32 -1.91 -0.81", "Si -1.59 -1.70 2.21", "Si -0.15 2.40 -1.93", "Si 2.60 -0.34 -1.99", "Si 1.17 0.99 -3.32"], "next_state_found": {"method": "HSE06, with r²SCAN's change to the finer mesh in its energy", "higher_by_eV": {"HSE06": 0.02}, "net_spin_μB": 1, "structure": "One S lies between the sites, with 1 Ni at 2.15 Å and 3 Si at 2.26 to 2.37 Å. One Ni lies between the sites, with 1 S at 2.15 Å and 6 Si at 2.31 to 2.88 Å. A 4-fold site of Si is empty, 1.02 Å from the S and 1.49 Å from the Ni. Those two atoms are 2.15 Å apart. Its largest moments, in μB, are 0.53 on Ni and 0.19 on Si."}}, {"method": "HSE06, with r²SCAN's change to the finer mesh in its energy", "charge": 0, "stable_for_fermi_levels_eV": [0.53, 0.99], "net_spin_μB": 0, "structure": "One S lies between the sites, with 1 Ni at 2.15 Å and 3 Si at 2.22 to 2.37 Å. One Ni lies between the sites, with 1 S at 2.15 Å and 5 Si at 2.27 to 2.61 Å. A 4-fold site of Si is empty, 1.20 Å from the S and 1.45 Å from the Ni. Those two atoms are 2.15 Å apart.", "energy_eV": {"HSE06": -6102.228}, "of_which_Kumagai_Oba_correction_eV": 0, "nearest_atoms": ["S 0.75 0.01 0.75", "Ni -0.73 0.52 -0.73", "Si 1.49 -1.95 1.49", "Si -1.40 -1.66 -1.40", "Si 1.43 0.87 -1.35", "Si -1.35 0.87 1.43", "Si -0.13 2.10 -2.71", "Si -2.72 2.10 -0.12", "Si 2.80 -0.52 2.80", "Si 0.01 2.24 2.77", "Si 2.77 2.25 0.01", "Si -2.84 -0.58 -2.84", "Si -1.39 3.57 -1.39"], "next_state_found": {"method": "HSE06, with r²SCAN's change to the finer mesh in its energy", "higher_by_eV": {"HSE06": 0.21}, "net_spin_μB": 0, "structure": "One S lies 0.46 Å from a 4-fold site of Si, with 4 Si at 2.22 to 2.84 Å and 1 Ni at 2.87 Å. One Ni lies between the sites, with 5 Si at 2.25 to 2.37 Å and 1 S at 2.87 Å. Those two atoms are 2.87 Å apart."}}, {"method": "HSE06, with r²SCAN's change to the finer mesh in its energy", "charge": -1, "stable_for_fermi_levels_eV": [0.99, 1.14], "net_spin_μB": 1, "structure": "One S lies between the sites, with 2 Si at 2.14 Å and 1 Ni at 2.20 Å. One Ni lies on a 4-fold site of Si, with 1 S at 2.20 Å and 4 Si at 2.22 to 2.28 Å. Those two atoms are 2.20 Å apart. Of the host's other atoms, these have drawn apart: Si–Si from 2.36 to 3.73 Å. Its largest moments, in μB, are 0.34 on Ni, 0.14 on Si and 0.12 on Si.", "energy_eV": {"HSE06": -6101.241}, "of_which_Kumagai_Oba_correction_eV": 0.048, "nearest_atoms": ["S -0.08 -0.51 0.97", "Ni 0.08 0.51 -0.97", "Si 0.48 -2.37 1.86", "Si -1.85 -0.32 -0.20", "Si -1.18 1.78 -2.28", "Si 1.46 -0.66 -2.33", "Si 1.52 1.86 0.17", "Si 1.69 -0.84 3.16", "Si -2.82 0.70 1.65", "Si 2.88 0.59 1.65", "Si -1.21 1.88 2.95"], "next_state_found": {"method": "HSE06", "higher_by_eV": {"HSE06": 0.3}, "net_spin_μB": 1, "structure": "One S lies between the sites, with 1 Ni at 2.12 Å and 3 Si at 2.18 to 2.59 Å. One Ni lies between the sites, with 1 S at 2.12 Å and 4 Si at 2.24 to 2.60 Å. A 4-fold site of Si is empty, 1.24 Å from the S and 1.28 Å from the Ni. Those two atoms are 2.12 Å apart. Its largest moments, in μB, are 0.17 on Ni and 0.16 on Si."}}, {"method": "HSE06, with r²SCAN's change to the finer mesh in its energy", "charge": -2, "stable_for_fermi_levels_eV": null, "net_spin_μB": 0, "structure": "One Ni lies on a 4-fold site of Si, with 1 S at 2.19 Å and 4 Si at 2.19 to 2.25 Å. One S lies between the sites, with 2 Si at 2.13 to 2.14 Å and 1 Ni at 2.19 Å. Those two atoms are 2.19 Å apart. Of the host's other atoms, these have drawn apart: Si–Si from 2.36 to 3.71 Å.", "energy_eV": {"HSE06": -6100.028}, "of_which_Kumagai_Oba_correction_eV": 0.293}], "search": {"charges_tried": [-4, -3, -2, -1, 0, 1, 2, 3, 4], "r2SCAN_relaxations_in_the_small_cell": 548, "r2SCAN_relaxations_in_the_main_cell": 41, "HSE06_relaxations": 21}, "host_crystal": {"lattice": "relaxed in r²SCAN", "primitive_cell_Å": ["0.0000 2.7221 -2.7221", "-2.7221 -2.7221 0.0000", "0.0000 2.7221 2.7221"], "atoms_Å": ["Si -2.0415 0.6805 -2.0416", "Si -0.6805 2.0416 2.0416"], "static_permittivity_in_r2SCAN_xx_yy_zz": [11.7, 11.7, 11.7], "supercells": {"small": {"atoms": 64, "nearest_image_Å": 10.9}, "main": {"atoms": 216, "nearest_image_Å": 16.3, "matrix": [[-3, -6, -3], [-3, 0, 3], [-3, 0, -3]], "k_point": [0.23, -0.23, -0.25]}, "large": {"atoms": 512, "nearest_image_Å": 21.8}}}, "notes_on_the_results": {"notes_with_values_in_HSE06_unless_they_name_another_method": ["S_Si–Ni_i(-1) has the Ni on a site of Si and the S between the sites, so its binding includes that exchange.", "S_Si–Ni_i(-2) has the Ni on a site of Si and the S between the sites, so its binding includes that exchange."]}, "run_times": ["search of many r²SCAN relaxations, four at a time, in the small cell, 14 runs (64 to 65 atoms): 615 to 1,785 s each on 16 vCPUs (AMD EPYC).", "r²SCAN relaxation, in the main cell, 42 runs: 70 to 705 s each on 8 vCPUs (AMD EPYC, Intel Xeon).", "HSE06 band edges, in the primitive cell (2 atoms): 7 s on 32 vCPUs (AMD EPYC).", "r²SCAN band edges, in the primitive cell, 2 runs (2 atoms): 6 to 14 s each on 32 vCPUs (AMD EPYC).", "HSE06 relaxation, in the main cell, 22 runs: 7 to 40 s each on one H100.", "r²SCAN single point, in the main cell on 2×2×2 k-points, 20 runs: 87 to 338 s each on 16 vCPUs (AMD EPYC).", "r²SCAN single point, in the main cell, 9 runs: 64 to 145 s each on 8 vCPUs (AMD EPYC, Intel Xeon).", "r²SCAN relaxation, in the large cell: 113 s on 32 vCPUs (AMD EPYC).", "r²SCAN relaxation, in the large cell, 5 runs: 9 to 18 s each on one H100."]}